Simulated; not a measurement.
{"formula": "Sr2CoGaN", "space_group": "P4/mmm", "property": "optical response and colour of a metal", "method": {"name": "r²SCAN", "program": "dft", "known_error": "In our tests on 21 metals, its reflectance near 633 nm missed the measured one by 4 percentage points in the median, but by 19 to 28 in copper, TiN and AuAl₂, and in an earlier test by 38 in VN."}, "notes": ["The spectrum is that of independent particles, without local fields or spin–orbit coupling. The free electrons' damping isn't calculated, but taken as 0.1 eV. The transitions between bands are smeared by 0.1 eV, and their lifetimes, which would smooth peaks and dips, are left out.", "A reflectance is a flat surface's at normal incidence, and the colour is that of its mirror reflection in daylight. They and ε are means over polarisations. The film is free-standing and has that mean ε, and the sunlight is AM1.5G. The sphere is far smaller than the wavelength, and a value for a range is a mean over photon energy. The dip is the lowest clear local minimum from 390 to 750 nm, and its place is only rough.", "These are the figures of the magnetic order that is given, and can change much with that order. The plasma energy and colour can be far off if the moments are false.", "The lowest plasmon is taken as the first energy at which ε₁ rises through zero with an ε₂ under 2, or under 5 if that zero is sharp. The strongest peak of energy loss can lie far higher. Over 8 eV ε₁ often grazes zero, so the plasmon can be many eV wide, and another zero could have counted. Its energy hasn't been tested against measurement.", "The remaining notes are on the crystal's structure and ground state.", "r²SCAN can give a metal moments that are too large, or that the real one lacks, and can choose the wrong order.", "r²SCAN puts the magnetic metals Cr, Fe and Co too low in energy beside many of their compounds, so this crystal's energy above the hull may be too high."], "values": {"unscreened_plasma_energy_of_free_electrons_eV": 2.71, "least_unscreened_plasma_energy_over_polarisations_eV": 2.28, "polarisation_of_plasmon_and_onset": "along c", "lowest_plasmon_eV": 10.29, "interband_onset_eV": null, "reflectance_percent": {"450 nm": 40, "550 nm": 41, "633 nm": 37, "650 nm": 39}, "permittivity_at_633_nm": {"ε1": 0.58, "ε2": 8.2}, "dip_in_reflectance": {"wavelength_nm": 610, "reflectance_percent": 35}, "interband_ε2": {"0.5 eV": 30, "0.75 eV": 36, "1 eV": 38, "1.25 eV": 20, "1.5 eV": 11, "2 eV": 8.5, "3 eV": 7.0, "5 eV": 3.9}, "colour_CIELAB": {"L*": 69, "a*": -4, "b*": -1, "C*": 4}, "sunlight_absorbed_by_an_opaque_piece_percent": 49, "daylight_through_a_10_nm_film_percent": 40, "width_of_hyperbolic_range_eV": 0.0, "absorption_of_a_small_sphere_in_water_um2_per_um3": {"400 to 700 nm": 24, "700 to 1350 nm": 10}, "mean_interband_ε2_from_800_to_2500_nm": 28}, "structure": {"cell": {"a": 5.514, "c": 3.57}, "sites": [["Sr", "2e", 0, 0.5, 0.5], ["Co", "1a", 0, 0, 0], ["Ga", "1c", 0.5, 0.5, 0], ["N", "1b", 0, 0, 0.5]], "relaxed_in": "r²SCAN", "starting_structure": "a calculated one from the Alexandria database"}, "ground_state": {"method": "r²SCAN", "program": "dft", "energy_above_hull_meV_per_atom": 116, "magnetic_order": "antiferromagnetic"}, "notes_on_the_results": {"notes": ["The free electrons' plasma energy is 2.71 eV (2.3 across c and 3.4 along c). The plasmon is given for light polarised along c, where the crystal conducts best. That polarisation's ε₁ first rises through zero at 0.61 eV, but with an ε₂ of 36 that is too damped to count as a plasmon. The lowest zero that is sharp, or has little loss, is the plasmon at 10.29 eV.", "Up to 8 eV, the mean ε₂ of the transitions between bands has local peaks of 39 at 0.9 eV and 11 at 2.2 eV. For light polarised along c, the ε₂ of the transitions between bands is already over 1 at 0.3 eV, the lowest energy that is looked at, so no onset is given. A clear window, in which it stays under 1 just above the plasmon, is looked for only where the plasmon lies under 5 eV.", "At 633 nm, by axis, ε is 0.22 + 5.9i across c and 1.3 + 13i along c. Depending on the polarisation, it reflects 33% across c and 45% along c, a contrast of 12 points.", "Between 0.5 and 5 eV, a small sphere of it in water absorbs with its most prominent peak at 4.51 eV, where its cross-section for each volume is 83 μm² per μm³ and ε is −0.98 + 3.9i for the polarisation that absorbs most. The sphere's plasmon needs ε₁ near −3.5 and a small ε₂.", "From 2.17 eV to 3.83 eV, ε₁ is negative for one polarisation and positive for another, and that is the widest of several such stretches. But to count as hyperbolic it has to be larger in size than ε₂ in both, and no such range is 0.05 eV wide. Within that stretch it comes nearest at 3.12 eV, where ε is 2.0 + 6.5i across c and −6.6 + 6.6i along c."]}, "run_times": {"this_property": ["r²SCAN single point with independent-particle optics (10 atoms, 392 k-points, 196-point k-mesh for the optics, 148 bands, k·p interpolation between the k-points, spin-polarised): 5.4 min on 4 vCPUs (Intel Xeon)."]}}